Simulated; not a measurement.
{"material": "Pt₃Sn(111) on SrMoO₄(001) (scheelite structure)", "family": "metal films on oxides and halides", "design": {"metal": "Pt3Sn(111)", "substrate": "SrMoO4(001)"}, "interface": "Pt₃Sn(111) on SrMoO₄(001) (scheelite structure)", "metal_structure": "L1₂", "model": "A clean film on a clean face, at 0 K. It is strained to a common cell with at least six of its atoms to a layer, and never to a smaller one or a multiple of that, even where the two lattices match, so it usually meets the face at many different sites. The work of adhesion is the work to part them, or twice the metal's surface energy if that is less. The contact angle follows from it by the Young–Dupré equation.", "method": "r²SCAN+rVV10 with PAW at 450 eV, in the DFT code. The learned potential PET-MAD searched for the face's reconstruction and the film's placing, and DFT relaxed the lowest that it found, with the ceramic's lower half held and the film's outer layers rigid. There is no dipole correction. Each material's crystal and surface energy, and an insulator's band edges, were calculated once beforehand, and aren't among this design's timed runs.", "check_against_measurements": {"summary": "The work of adhesion was compared with published wetting, mostly read at second hand (Harding 1970, Ogino 1973, Li 1992, Gladkikh 2015, and others). Nearly all is of liquid drops, whose works were divided by 0.78, the median ratio of the liquids' measured tensions to the calculated surface energies. On 46 pairs, changes were 0.73 J/m² off, against 0.84 for predicting none, but changes of substrate alone were no better than predicting none, and Fe, Co and Ni on silica came out about 1 J/m² too low. So the least change is supported only for a change of metal. A single contact angle, fitted to all pairs, does better, at 0.60. Pairs that reacted in the laboratory were left out, though some are allowed here, such as Ti on MgO. The angle was not scored, and the height and the barrier are unchecked. Three pairs that were found later, on Y₂O₃ and BaTiO₃, were missed by 0.4 to 0.6 J/m², and leave those figures nearly as they are. Only 16 of the listed crystals were compared, so the rest are unchecked, as are films of Sb, Bi and compounds.", "properties": {"work of adhesion": {"bar": "missed, with an error in a change of 0.73 J/m² where at most 0.45 was allowed, and 73% of signs right where 80% were needed", "least_change_taken_as_resolved": "0.8 J/m²"}}, "failed": {"a work of adhesion's change between two substrates": "an error in a change of 0.68 J/m², against a bar of 0.45 and 0.60 for predicting no change"}}, "warnings": ["To fit the cell, the film is strained by over 7% in one direction, far more than a thick film would hold. The work to part is that strained film's, while the metal's surface energy, which sets the contact angle and caps the work of adhesion, is the unstrained one.", "There is no Hubbard U, and no spin unless the metal is a magnet, so electrons that pass to the oxide's cations are poorly described.", "The film is perfectly ordered, and none of its elements is let gather at a face. Its contact angle is only formal."], "work_of_adhesion_J_per_m2": 0.65, "work_to_part_J_per_m2": 0.65, "work_to_part_before_sides_relax_J_per_m2": 0.8, "work_to_part_by_PET_MAD_J_per_m2": 0.36, "given_back_as_sides_relax_J_per_m2": {"film": 0.08, "ceramic": 0.07}, "contact_angle_degrees": 128, "metal_surface_energy_J_per_m2": 1.71, "ceramic_surface_energy_mean_of_both_faces_J_per_m2": 0.67, "first_layer_above_highest_ceramic_atom_angstrom": 2.25, "first_layer_to_nearest_ceramic_atom": {"Pt–O": {"least_angstrom": 2.28, "mean_angstrom": 2.93, "film_atoms": 6, "film_atoms_near_the_least": 3, "near_means_within_angstrom": 0.35}, "Pt–Sr": {"least_angstrom": 3.5, "mean_angstrom": 3.77, "film_atoms": 6, "film_atoms_near_the_least": 4, "near_means_within_angstrom": 0.35}, "Pt–Mo": {"least_angstrom": 3.63, "mean_angstrom": 4.03, "film_atoms": 6, "film_atoms_near_the_least": 3, "near_means_within_angstrom": 0.35}, "Sn–O": {"least_angstrom": 2.27, "mean_angstrom": 2.83, "film_atoms": 2, "film_atoms_near_the_least": 1, "near_means_within_angstrom": 0.35}, "Sn–Sr": {"least_angstrom": 3.67, "mean_angstrom": 3.78, "film_atoms": 2, "film_atoms_near_the_least": 2, "near_means_within_angstrom": 0.35}, "Sn–Mo": {"least_angstrom": 3.62, "mean_angstrom": 3.86, "film_atoms": 2, "film_atoms_near_the_least": 1, "near_means_within_angstrom": 0.35}}, "in_the_top_angstrom_of_a_cell_of_the_bare_face": "2 O, 1 Sr and 1 Mo", "area_angstrom2": 58.0, "film_principal_strains": [0.0965, -0.0504], "angle_as_laid_between_film_shortest_in_plane_bond_and_face_shortest_repeat_degrees": 0.0, "k_mesh": [5, 3, 1], "electron_barrier_with_HSE06_edges_eV": 1.27, "ceramic_HSE06_gap_on_its_mesh_eV": 5.23, "barrier_range_over_the_middle_atoms_eV": 0.25, "barrier_definition": "The bulk's HSE06 conduction edge, lined up on the electrostatic potential at the slab's middle atoms, less the slab's r²SCAN+rVV10 Fermi level. The range is the span of those atoms' line-ups. That span is between single sites of a thin, relaxed slab, and isn't the mean's error. In 173 test designs the innermost atoms alone moved the mean by at most about 0.25 eV.", "bulk_HSE06_and_r2SCAN_edges_seconds_on_16_CPUs": 236, "crystals": ["SrMoO₄ is indexed in I41/a, with a = 5.385 Å, c = 11.894 Å, as DFT relaxed it. It started from the Crystallography Open Database's entry 4001303, which PET-MAD relaxed first.", "Pt₃Sn is indexed in Pm-3m, with a = 4.010 Å, as DFT relaxed it. It started from the Crystallography Open Database's entry 1523555, which PET-MAD relaxed first."], "structure_relaxed_by_PET_MAD": {"cell_angstrom": [[5.385, 0.0, 0.0], [0.0, 10.769, 0.0], [0.0, 0.0, 30.974]], "elements": ["O", "O", "O", "O", "Sr", "Sr", "Mo", "Mo", "O", "O", "O", "O", "O", "O", "O", "O", "Sr", "Sr", "Mo", "Mo", "O", "O", "O", "O", "O", "O", "O", "O", "Sr", "Sr", "Mo", "Mo", "O", "O", "O", "O", "O", "O", "O", "O", "Sr", "Sr", "Mo", "Mo", "O", "O", "O", "O", "Pt", "Pt", "Pt", "Pt", "Pt", "Pt", "Sn", "Sn", "Pt", "Pt", "Pt", "Pt", "Pt", "Pt", "Sn", "Sn", "Pt", "Pt", "Pt", "Pt", "Pt", "Pt", "Sn", "Sn", "Pt", "Pt", "Pt", "Pt", "Pt", "Pt", "Sn", "Sn"], "positions_angstrom": [[0.824, 3.875, 5.501], [0.824, 9.26, 5.501], [4.562, 1.513, 5.5], [4.562, 6.898, 5.5], [2.694, 5.385, 6.461], [2.694, 0.0, 6.461], [0.002, 2.693, 6.497], [0.002, 8.078, 6.497], [4.092, 3.539, 7.417], [4.092, 8.924, 7.417], [1.297, 1.846, 7.415], [1.297, 7.231, 7.415], [4.119, 0.786, 8.418], [4.119, 6.171, 8.418], [1.269, 4.599, 8.419], [1.269, 9.984, 8.419], [2.693, 2.692, 9.389], [2.693, 8.077, 9.389], [0.001, 10.769, 9.388], [0.001, 5.384, 9.388], [4.629, 4.112, 10.367], [4.629, 9.497, 10.367], [0.756, 1.272, 10.367], [0.756, 6.657, 10.367], [3.452, 1.248, 11.445], [3.453, 6.642, 11.495], [1.932, 4.146, 11.44], [1.935, 9.502, 11.479], [-0.001, 2.69, 12.314], [-0.008, 8.087, 12.38], [2.698, 10.77, 12.445], [2.671, 5.386, 12.457], [1.455, 0.821, 13.424], [1.416, 6.202, 13.428], [3.907, 4.565, 13.463], [3.95, 9.98, 13.444], [1.367, 3.548, 14.287], [1.371, 8.899, 14.436], [4.063, 1.914, 14.346], [4.011, 7.292, 14.467], [-0.032, 0.005, 15.437], [0.009, 5.348, 15.412], [2.702, 2.739, 15.148], [2.677, 8.093, 15.343], [1.936, 1.483, 16.172], [1.921, 6.84, 16.354], [3.361, 3.922, 16.286], [3.403, 9.322, 16.4], [8.471, 3.894, 18.567], [5.935, 9.524, 18.72], [7.459, 6.548, 18.579], [4.748, 12.324, 18.793], [5.782, 4.259, 18.73], [8.644, 9.885, 18.597], [4.732, 6.99, 18.66], [7.343, 12.218, 18.437], [6.005, 5.973, 20.898], [8.68, 11.205, 20.933], [4.544, 8.516, 20.947], [7.294, 3.064, 20.913], [8.686, 5.748, 20.894], [6.007, 11.184, 20.963], [7.298, 8.488, 20.772], [4.585, 3.223, 20.919], [8.694, 7.498, 23.159], [6.002, 12.882, 23.159], [4.656, 4.805, 23.159], [7.348, 10.19, 23.159], [6.002, 7.498, 23.159], [8.694, 12.882, 23.159], [7.348, 4.805, 23.159], [4.656, 10.19, 23.159], [8.694, 3.908, 25.474], [6.002, 9.293, 25.474], [7.348, 6.6, 25.474], [4.656, 11.985, 25.474], [6.002, 3.908, 25.474], [8.694, 9.293, 25.474], [4.656, 6.6, 25.474], [7.348, 11.985, 25.474]]}, "structure_relaxed_by_DFT": {"cell_angstrom": [[5.385, 0.0, 0.0], [0.0, 10.769, 0.0], [0.0, 0.0, 30.974]], "elements": ["O", "O", "O", "O", "Sr", "Sr", "Mo", "Mo", "O", "O", "O", "O", "O", "O", "O", "O", "Sr", "Sr", "Mo", "Mo", "O", "O", "O", "O", "O", "O", "O", "O", "Sr", "Sr", "Mo", "Mo", "O", "O", "O", "O", "O", "O", "O", "O", "Sr", "Sr", "Mo", "Mo", "O", "O", "O", "O", "Pt", "Pt", "Pt", "Pt", "Pt", "Pt", "Sn", "Sn", "Pt", "Pt", "Pt", "Pt", "Pt", "Pt", "Sn", "Sn", "Pt", "Pt", "Pt", "Pt", "Pt", "Pt", "Sn", "Sn", "Pt", "Pt", "Pt", "Pt", "Pt", "Pt", "Sn", "Sn"], "positions_angstrom": [[0.824, 3.875, 5.501], [0.824, 9.26, 5.501], [4.562, 1.513, 5.5], [4.562, 6.898, 5.5], [2.694, 5.385, 6.461], [2.694, 0.0, 6.461], [0.002, 2.693, 6.497], [0.002, 8.078, 6.497], [4.092, 3.539, 7.417], [4.092, 8.924, 7.417], [1.297, 1.846, 7.415], [1.297, 7.231, 7.415], [4.119, 0.786, 8.418], [4.119, 6.171, 8.418], [1.269, 4.599, 8.419], [1.269, 9.984, 8.419], [2.693, 2.692, 9.389], [2.693, 8.077, 9.389], [0.001, 10.769, 9.388], [0.001, 5.384, 9.388], [4.629, 4.112, 10.367], [4.629, 9.497, 10.367], [0.756, 1.272, 10.367], [0.756, 6.657, 10.367], [3.447, 1.232, 11.4], [3.446, 6.633, 11.444], [1.92, 4.146, 11.388], [1.928, 9.504, 11.438], [-0.01, 2.681, 12.321], [-0.016, 8.078, 12.397], [2.694, 10.763, 12.42], [2.661, 5.38, 12.417], [1.448, 0.811, 13.391], [1.406, 6.186, 13.388], [3.901, 4.558, 13.401], [3.944, 9.969, 13.408], [1.347, 3.534, 14.232], [1.366, 8.911, 14.374], [4.04, 1.873, 14.274], [3.984, 7.254, 14.409], [-0.05, 0.002, 15.446], [-0.009, 5.308, 15.397], [2.687, 2.712, 15.088], [2.658, 8.077, 15.288], [1.942, 1.476, 16.148], [1.874, 6.838, 16.287], [3.364, 3.902, 16.189], [3.411, 9.289, 16.341], [8.518, 3.915, 18.565], [6.008, 9.511, 18.693], [7.523, 6.522, 18.53], [4.782, 12.326, 18.681], [5.817, 4.216, 18.696], [8.708, 9.896, 18.562], [4.786, 6.957, 18.619], [7.384, 12.239, 18.413], [6.026, 5.972, 20.848], [8.71, 11.244, 20.87], [4.522, 8.573, 20.872], [7.311, 3.11, 20.878], [8.709, 5.751, 20.836], [6.041, 11.209, 20.89], [7.3, 8.462, 20.765], [4.612, 3.168, 20.882], [8.7, 7.521, 23.102], [6.007, 12.906, 23.102], [4.661, 4.829, 23.102], [7.353, 10.213, 23.102], [6.007, 7.521, 23.102], [8.7, 12.906, 23.102], [7.354, 4.829, 23.102], [4.661, 10.213, 23.102], [8.7, 3.931, 25.417], [6.007, 9.316, 25.417], [7.353, 6.624, 25.417], [4.661, 12.008, 25.417], [6.007, 3.931, 25.417], [8.7, 9.316, 25.417], [4.661, 6.624, 25.417], [7.353, 12.008, 25.417]]}, "run_times": ["search of a film's placings with PET-MAD (80 atoms): 76 s on 16 vCPUs (Intel Xeon).", "r²SCAN+rVV10 relaxation of a slab, 5 runs (32 to 80 atoms): 125 to 247 s each on 16 vCPUs (AMD EPYC, Intel Xeon).", "r²SCAN+rVV10 levels of a slab (80 atoms): 91 s on 16 vCPUs (AMD EPYC)."]}